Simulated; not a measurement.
{"formula": "La2HfO5", "space_group": "Pnma", "property": "phonon spectrum", "method": {"name": "harmonic phonons by finite displacements in r²SCAN", "program": "The DFT code for the forces and phonopy 4.13 for the interpolation, with our own scripts for the force constants and sums", "known_error": "In our tests of r²SCAN on insulators without moments, the highest optical frequency at Γ, without any longitudinal shift, was typically 1.3% from the measured one (91 crystals) and the entropy at 298 K 1.2% (62), with nine in ten within about 6 and 4%, but one soft polar mode was 30% too low."}, "notes": ["The force constants are from frozen waves at 8 distinct wavevectors, on a superlattice that is at least 7 Å across.", "The LO–TO splitting is from Born charges and ε∞ found by perturbation theory with r²SCAN.", "On a superlattice under 10 Å across the displacements may be off by 5% or more, since it has few of the long waves on which they rest.", "The sums over the modes are given whether or not the crystal survives to each temperature, and leave out anharmonicity and thermal expansion.", "An instability between the calculated wavevectors could be missed, as could a weak one to a uniform strain.", "The Debye temperature is that of a Debye spectrum with the same mean frequency, and can lie far from the usual one, which rests on the sound waves.", "The dispersion's lines are in the reciprocal axes of the conventional cell, and run from Γ up to the wave that doubles the primitive cell. A point with * is interpolated, which is least sure for the lowest branches, and can make a real mode imaginary. At ζ = 0 the longitudinal modes have their shift for that direction. On a superlattice under 10 Å across, a low mode with * can be off by half or more, as one was in our test of HfVGe. Only the lowest and the highest modes are listed, and … stands for the rest.", "Wavevectors q are in the reciprocal axes of the conventional cell.", "The values leave out spin–orbit coupling.", "The remaining notes are on the crystal's structure and ground state.", "The gap in r²SCAN is typically 20 to 30% too narrow, by our tests."], "caution": "The crystal's structure or ground state is in some doubt; see the notes after the results.", "structure": {"cell": {"a": 7.744, "b": 3.899, "c": 16.476}, "sites": [["La", "4c", 0.1156, 0.25, 0.083], ["La", "4c", 0.1339, 0.25, 0.7433], ["Hf", "4c", 0.1211, 0.25, 0.4291], ["O", "4c", 0.2834, 0.25, 0.3322], ["O", "4c", 0.3486, 0.25, 0.498], ["O", "4c", 0.3942, 0.25, 0.6733], ["O", "4c", 0.4097, 0.25, 0.9657], ["O", "4c", 0.4112, 0.25, 0.151]], "relaxed_in": "r²SCAN", "starting_structure": "a calculated one from the Alexandria database"}, "values": {"has_imaginary_modes": false, "highest_frequency_cm-1": 753, "optical_frequencies_at_gamma_cm-1": [55, 56, 56, 57, 64, 66, 67, 70, 72, 86, 94, 94, 98, 100, 103, 107, 109, 110, 111, 115, 115, 115, 124, 124, 125, 125, 135, 137, 148, 158, 173, 195, 198, 209, 218, 223, 227, 229, 232, 239, 242, 259, 266, 268, 271, 272, 278, 278, 278, 282, 283, 287, 299, 300, 315, 315, 317, 318, 321, 340, 343, 344, 351, 367, 367, 368, 379, 396, 409, 409, 412, 417, 435, 436, 440, 440, 442, 451, 501, 525, 527, 527, 548, 553, 579, 592, 599, 620, 634, 634, 637, 656, 660], "frequencies_at_zone_boundary_cm-1": {"q = (0, 0, 1/2)": [29, 29, 33, 33, 54, 54, 57, 57, 66, 66, 74, 74, 86, 86, 92, 92, 102, 102, 109, 109, 112, 112, 115, 115, 120, 120, 124, 124, 128, 128, 159, 159, 163, 163, 199, 199, 211, 211, 227, 227, 230, 230, 240, 240, 261, 261, 270, 270, 274, 274, 281, 281, 283, 283, 299, 299, 317, 317, 317, 317, 325, 325, 343, 343, 358, 358, 367, 367, 390, 390, 409, 409, 410, 410, 434, 434, 440, 440, 447, 447, 502, 502, 527, 527, 550, 550, 578, 578, 596, 596, 634, 634, 641, 641, 658, 658], "q = (0, 1/2, 1/2)": [32, 32, 48, 48, 53, 53, 85, 85, 99, 99, 104, 104, 115, 115, 122, 122, 123, 123, 128, 128, 130, 130, 153, 153, 154, 154, 161, 161, 182, 182, 185, 185, 197, 197, 203, 203, 209, 209, 214, 214, 239, 239, 244, 244, 251, 251, 274, 274, 281, 281, 284, 284, 307, 307, 311, 311, 331, 331, 331, 331, 337, 337, 349, 349, 355, 355, 368, 368, 370, 370, 386, 386, 432, 432, 436, 436, 458, 458, 458, 458, 468, 468, 491, 491, 500, 500, 531, 531, 534, 534, 541, 541, 752, 752, 753, 753], "q = (1/2, 1/2, 1/2)": [35, 35, 35, 35, 78, 78, 78, 78, 105, 105, 105, 105, 114, 114, 114, 114, 128, 128, 128, 128, 146, 146, 146, 146, 157, 157, 157, 157, 182, 182, 182, 182, 191, 191, 191, 191, 220, 220, 220, 220, 226, 226, 226, 226, 278, 278, 278, 278, 289, 289, 289, 289, 307, 307, 307, 307, 334, 334, 334, 334, 346, 346, 346, 346, 353, 353, 353, 353, 373, 373, 373, 373, 423, 423, 423, 423, 468, 468, 468, 468, 499, 499, 499, 499, 510, 510, 510, 510, 532, 532, 532, 532, 752, 752, 752, 752], "q = (1/2, 0, 0)": [35, 35, 53, 53, 56, 56, 63, 63, 64, 64, 77, 77, 84, 84, 97, 97, 103, 103, 111, 111, 118, 118, 120, 120, 124, 124, 126, 126, 145, 145, 148, 148, 167, 167, 187, 187, 205, 205, 230, 230, 230, 230, 233, 233, 253, 253, 279, 279, 283, 283, 290, 290, 301, 301, 303, 303, 305, 305, 317, 317, 336, 336, 348, 348, 354, 354, 362, 362, 374, 374, 399, 399, 412, 412, 430, 430, 436, 436, 447, 447, 517, 517, 527, 527, 545, 545, 581, 581, 604, 604, 631, 631, 634, 634, 658, 658], "q = (1/2, 1/2, 0)": [36, 36, 36, 36, 78, 78, 78, 78, 105, 105, 105, 105, 114, 114, 114, 114, 129, 129, 129, 129, 143, 143, 143, 143, 161, 161, 161, 161, 179, 179, 179, 179, 194, 194, 194, 194, 220, 220, 220, 220, 225, 225, 225, 225, 276, 276, 276, 276, 293, 293, 293, 293, 306, 306, 306, 306, 332, 332, 332, 332, 345, 345, 345, 345, 355, 355, 355, 355, 373, 373, 373, 373, 423, 423, 423, 423, 468, 468, 468, 468, 499, 499, 499, 499, 510, 510, 510, 510, 532, 532, 532, 532, 752, 752, 752, 752], "q = (0, 1/2, 0)": [36, 36, 40, 40, 56, 56, 85, 85, 99, 99, 104, 104, 115, 115, 121, 121, 122, 122, 128, 128, 130, 130, 151, 151, 158, 158, 161, 161, 173, 173, 189, 189, 198, 198, 204, 204, 211, 211, 212, 212, 236, 236, 242, 242, 259, 259, 271, 271, 275, 275, 290, 290, 303, 303, 320, 320, 324, 324, 332, 332, 338, 338, 351, 351, 354, 354, 366, 366, 371, 371, 385, 385, 431, 431, 436, 436, 456, 456, 461, 461, 467, 467, 493, 493, 499, 499, 531, 531, 534, 534, 541, 541, 752, 752, 753, 753], "q = (1/2, 0, 1/2)": [38, 38, 55, 55, 57, 57, 59, 59, 61, 61, 80, 80, 87, 87, 95, 95, 100, 100, 115, 115, 118, 118, 120, 120, 124, 124, 126, 126, 141, 141, 147, 147, 170, 170, 183, 183, 212, 212, 225, 225, 230, 230, 233, 233, 255, 255, 282, 282, 283, 283, 289, 289, 294, 294, 301, 301, 305, 305, 324, 324, 343, 343, 344, 344, 348, 348, 362, 362, 375, 375, 404, 404, 405, 405, 429, 429, 441, 441, 444, 444, 519, 519, 527, 527, 542, 542, 590, 590, 594, 594, 634, 634, 634, 634, 658, 658]}, "dispersion_cm-1": {"(ζ, 0, 0)": {"ζ = 0": [0, 0, 0, 55, 56, 56, 57, 64, 66, 67, 70, 72, 86, 94, 94, 98, 100, "…", 620, 634, 634, 645, 656, 660], "ζ = 1/4*": [30, 30, 41, 42, 59, 60, 63, 64, 66, 66, 68, 73, 83, 83, 93, "…", 623, 634, 634, 640, 657, 659], "ζ = 1/2": [35, 35, 53, 53, 56, 56, 63, 63, 63, 63, 77, 77, 84, 84, 97, 97, 103, 103, 111, 111, 118, 118, 119, 119, 124, 124, 126, 126, 145, 145, "…", 581, 581, 604, 604, 631, 631, 633, 633, 658, 658]}, "(0, ζ, 0)": {"ζ = 0": [0, 0, 0, 55, 56, 56, 57, 64, 66, 67, 70, 72, 86, 94, 98, 100, 102, "…", 634, 634, 637, 656, 659, 660], "ζ = 1/4*": [45, 47, 52, 54, 62, 65, 68, 73, 77, 92, 95, 99, 103, 104, 109, "…", 584, 710, 711, 715, 720], "ζ = 1/2": [36, 36, 40, 40, 56, 56, 85, 85, 99, 99, 104, 104, 115, 115, 121, 121, 122, 122, 128, 128, 130, 130, 151, 151, 158, 158, 161, 161, 173, 173, "…", 531, 531, 534, 534, 541, 541, 752, 752, 753, 753]}, "(0, 0, ζ)": {"ζ = 0": [0, 0, 0, 55, 56, 56, 57, 64, 66, 67, 70, 72, 86, 94, 94, 98, 100, "…", 634, 634, 637, 645, 656, 660], "ζ = 1/4*": [15, 17, 28, 43, 47, 55, 61, 66, 66, 67, 74, 78, 80, 89, 92, 95, "…", 634, 634, 638, 644, 657, 660], "ζ = 1/2": [29, 29, 33, 33, 54, 54, 57, 57, 66, 66, 74, 74, 86, 86, 92, 92, 102, 102, 109, 109, 112, 112, 115, 115, 120, 120, 124, 124, 128, 128, "…", 578, 578, 596, 596, 634, 634, 641, 641, 658, 658]}}, "density_of_states": {"bin_width_cm-1": 40, "percent_of_modes": [2, 7, 12, 9, 7, 7, 6, 9, 9, 5, 5, 4, 5, 4, 2, 1, 1, 1, 2]}, "mean_frequency_cm-1": 290, "mean_frequency_by_element_cm-1": {"La": 132, "Hf": 160, "O": 379}, "debye_temperature_of_the_mean_frequency_K": 556, "widest_gap_cm-1": 0, "zero_point_energy_meV_per_atom": 53.9, "vibrational_free_energy_meV_per_atom": {"50 K": 53, "100 K": 51, "200 K": 38, "298 K": 17, "600 K": -86, "1000 K": -280}, "vibrational_entropy_J_per_K_mol_atoms": {"50 K": 2.5, "100 K": 7.4, "200 K": 16.9, "298 K": 24.5, "600 K": 40.2, "1000 K": 52.5}, "isochoric_heat_capacity_J_per_K_mol_atoms": {"50 K": 4.5, "100 K": 10.1, "200 K": 17.3, "298 K": 20.6, "600 K": 23.7, "1000 K": 24.5}, "isochoric_specific_heat_at_298_K_J_per_g_K": 0.308, "mean_on_site_force_constant_N_per_m": {"La": 191, "Hf": 371, "O": 157}, "rms_displacement_along_one_axis_at_298_K_Å": {"La": 0.092, "Hf": 0.063, "O": 0.098}, "rms_displacement_along_one_axis_at_0_K_Å": {"La": 0.036, "Hf": 0.028, "O": 0.06}, "rms_displacement_by_axis_at_298_K_Å": {"La": {"a": 0.111, "b": 0.071, "c": 0.09}, "Hf": {"a": 0.07, "b": 0.053, "c": 0.066}, "O": {"a": 0.108, "b": 0.088, "c": 0.097}}}, "ground_state": {"method": "r²SCAN", "program": "dft", "energy_above_hull_meV_per_atom": 27, "magnetic_order": "none"}, "notes_on_the_results": {"notes": ["The optical frequencies at Γ are without the shift of the longitudinal modes, which takes none above the highest.", "The zone's boundary is listed only where a wave doubles the cell. The softest mode there has 53% of its kinetic energy on La, 33% on Hf and 14% on O, and moves the atoms mostly along a.", "The spectrum has no gap wider than 6 cm⁻¹.", "The remaining notes are on the crystal's structure and ground state.", "Learned potentials relaxed some other structures of this formula and put them higher, and DFT didn't calculate them, so one may still be lower."]}, "run_times": {"this_property": ["r²SCAN single point (32 atoms, 48 k-points): 51 s on 4 vCPUs (AMD EPYC).", "r²SCAN single point, 128 runs: from 24 s (32 atoms, 48 k-points) to 76 s (64 atoms, 24 k-points) on 16 vCPUs (AMD EPYC), summing to 1.8 h.", "r²SCAN DFPT permittivity and Born charges with their ground state (32 atoms, 20 k-points, further k-points of its own for the field's response): 43 s on 16 vCPUs (AMD EPYC).", "phonopy, phonon spectrum and thermal properties from given force constants (32 atoms): 6 s on 4 vCPUs (AMD EPYC).", "phonopy, phonon density of states from given force constants (32 atoms): 3 s on 4 vCPUs (AMD EPYC).", "phonopy, phonon dispersion from given force constants (32 atoms): 2 s on 4 vCPUs (AMD EPYC).", "Together these used 30 vCPU-hours."]}}